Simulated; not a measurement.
{"formula": "Cu2Ga2TeS3", "space_group": "C2", "property": "refractive index and optical absorption", "method": {"name": "r²SCAN by independent particles, moved to HSE06's gap, without excitons, local fields, phonons or spin–orbit coupling", "program": "dft", "known_error": "In our tests on 54 crystals with direct gaps over 1.2 eV, it missed the refractive index measured below the gap by 3% on average, while Abbe numbers were about a quarter too high, and absorption near the edge was often only half the measured."}, "notes": ["If p, d or f levels of Te form a band edge, spin–orbit coupling mixes them, which can shrink the spread between polarisations.", "The onsets share the error of HSE06's gap. In our tests on 80 compounds of Cu or Ag, HSE06 missed the measured gap by 0.35 eV on average, and was usually too narrow.", "The remaining notes are on the crystal's structure and ground state.", "r²SCAN puts Cu's and Ag's filled d levels too high, so such a compound's gap is typically 0.6 to 1.1 eV too narrow, and can close."], "caution": "Some of these results are doubtful; see the notes after them.", "values": {"refractive_index_at_long_wavelengths": 2.75, "electronic_permittivity": 7.59, "refractive_index_at_589_nm": 3.1, "refractive_index_at_589_nm_by_polarisation": {"at 53° from c": 3.07, "along b": 3.1, "at 27° from a": 3.13}, "birefringence_at_long_wavelengths": 0.012, "birefringence_at_589_nm": 0.06, "abbe_number": null, "onset_of_direct_absorption_at_1_per_μm_eV": 1.87, "onset_above_band_gap_eV": 0.1, "onset_of_direct_absorption_at_10_per_μm_eV": 2.84, "direct_absorption_at_589_nm_per_μm": 3.2, "efficiency_of_an_ideal_solar_cell_0.5_μm_thick_by_direct_absorption_percent": 24.4}, "structure": {"cell": {"a": 12.142, "b": 5.482, "c": 5.513, "beta": 116.33}, "sites": [["Cu", "4c", 0.1382, 0, 0.8627], ["Ga", "4c", 0.1302, 0.5418, 0.3959], ["Te", "2a", 0, 0.2591, 0], ["S", "2b", 0, 0.7797, 0.5], ["S", "4c", 0.2499, 0.277, 0.746]], "relaxed_in": "r²SCAN", "starting_structure": "a calculated one from the Open Quantum Materials Database"}, "ground_state": {"method": "r²SCAN", "program": "dft", "energy_above_hull_meV_per_atom": 42, "magnetic_order": "none"}, "notes_on_the_results": {"notes": ["Every transition is moved up by 0.80 eV, which makes the least direct gap 1.77 eV, as in HSE06. That is also its band gap.", "The transition across r²SCAN's least direct gap, at Γ, is allowed: its Kane energy 2|p|²/m is 1.69 eV, as a mean over polarisations. Another strong transition lies only 0.10 eV higher, and isn't counted.", "Some polarisation reaches 1 per μm at 1.79 eV, and at 1.99 eV all of them do, a spread of 0.20 eV. The first polarisation lies at 49° from a and the last at 18° from c, 85° apart.", "Up to 9 eV, the mean ε₂, smoothed, has a peak of 9.7 at 7.2 eV.", "Light of 589 nm lies above the direct gap, so the index there is the real part of a complex one, which we haven't tested and which can change fast with the wavelength. The mean index rises by 0.1587 from 656 to 486 nm, for an Abbe number of 13.2, which doesn't count, since the crystal absorbs at or near those wavelengths.", "Sunlight (AM1.5G) offers 20.4 mA/cm² above the band gap of 1.77 eV, of which a film 500 nm thick on a mirror, with no reflection at its front, absorbs 18.0. With only the radiative loss of a perfect absorber with that gap, a film's efficiency would be 24.4%."]}, "run_times": {"this_property": ["HSE06 single point with band energies (8 atoms, 5×5×5 k-mesh, bands at 3 k-points): 3.0 min on 16 vCPUs (Intel Xeon).", "r²SCAN single point with independent-particle optics, 2 runs (8 atoms, 200 k-points): 46 s (1 k-point for the optics, 12 empty bands) and 3.1 min (32 empty bands) on 4 vCPUs (AMD EPYC).", "Together these used 64 vCPU-minutes."]}}